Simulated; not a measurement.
{"material": "amorphous Mg₀.₈Nd₀.₂O₁.₁ on GaN", "family": "amorphous insulators on GaN and silicon carbide", "design": {"channel": "GaN", "host": "Mg", "guest": "Nd", "share": 0.2, "nitrogen": 0}, "what": "one periodic stack of amorphous Mg₀.₈Nd₀.₂O₁.₁ and GaN(0001), with two interfaces", "formula": "Ga120Mg48Nd12H18N120O75", "method": "Quenched from the melt with the learned potential PET-MAD, and partly relaxed in r²SCAN (our DFT code) with the channel's inner planes held. The barriers use this stack's line-up, HSE06 edges for the channel, and dielectric-dependent PBE0 edges for the vibrating glass. The channel is two mirrored halves, whose backs are capped with hydrogen and face each other across a gap.", "check_against_measurements": {"summary": "Barriers for holes were compared with 18 photoemission values from three groups, mostly of simple oxides on GaN. A change of insulator within one group's values was 0.63 eV off, against 1.03 eV for predicting no change, but among the metal oxides alone it was hardly better than predicting no change. Barriers for electrons failed the same check (1.6 eV off, no better than no change), and oxynitrides, the interface's own dipole and the other properties are unchecked.", "properties": {"barrier for holes": {"bar": "missed, with an error in a change of 0.63 eV, where 0.5 was allowed and predicting no change gives 1.03", "least_change_taken_as_resolved": "0.65 eV"}}, "failed": {"barrier for electrons": "an error in a change of 1.63 eV, against a bar of 0.50 and 1.60 for predicting no change"}}, "known_limit": "Against 12 measured cases on GaN and SiC, ten of this method's conduction edges were within about 0.8 eV, as often high as low. MgO's was about 3 eV too low, and that of an oxide of Al and Ti 1.5 eV too high. So a change in the barrier for electrons between insulators was no better than predicting none. Where our DFT code holds a lanthanide's 4f shell in the core, it uses pslibrary's PAW files with an added f projector. That projector was set by agreement with VASP, so a repeat in VASP isn't wholly independent.", "caveats": ["The learned potential treated Nd as La. DFT has Nd with its 4f shell in the core, so the edges leave out any 4f levels.", "By our own rule, a cell is partly crystallised if its cations' strongest Bragg peak is over half a perfect crystal's. Glassy ones have 0.15 to 0.4 of it, and some lie between.", "The hybrid's gaps of these glasses can miss those of real films by about 2 eV either way. Silica's is 9.9 eV against a measured 8.9 (Afanas'ev and Stesmans, 2000), and MgO's barriers on GaN are 2.3 eV for holes and 0.1 for electrons, against a measured 1.2 and 2.8 (Supardan and colleagues, 2019)."], "why_null": "On GaN, this method put the conduction edge about 3 eV too low for MgO, and 1.5 eV too high for an oxide of Al and Ti, so it gives no barrier for electrons for insulators like those.", "against_photoemission": "This very pair wasn't compared. In the check's MgO on GaN, the insulator's conduction edge over the channel's valence edge is 2.91 eV below one group's measured value, and the barrier for holes is 1.12 eV above one group's measured value. This design may miss by another amount.", "quench_ps": 13.8, "partly_crystallised": false, "strongest_bragg_peak_of_the_cations": 0.421, "barriers_ev": {"electrons": null, "holes": 1.328}, "r2scan_gap_at_one_k_point_ev": 2.252, "largest_force_left_ev_angstrom": 0.123, "structure_from_learned_potential": {"lattice_angstrom": [[9.567, 5.524, 0.0], [-9.567, 5.524, 0.0], [0.0, 0.0, 46.952]], "sites_fractional": [["Ga", 0.0004, 0.5008, 0.5886], ["Ga", 0.165, 0.8357, 0.5979], ["Ga", 0.0006, 0.0026, 0.5995], ["Ga", 0.1726, 0.3363, 0.598], ["Ga", 0.3358, 0.6692, 0.5986], ["Ga", 0.336, 0.17, 0.5975], ["Ga", 0.503, 0.5045, 0.5983], ["Ga", 0.6676, 0.8362, 0.5984], ["Ga", 0.4991, 0.0002, 0.5975], ["Ga", 0.6624, 0.3302, 0.599], ["Ga", 0.8321, 0.6677, 0.599], ["Ga", 0.8358, 0.1668, 0.5975], ["N", 0.1678, 0.6693, 0.5838], ["N", 0.3323, 0.0004, 0.5838], ["N", 0.167, 0.1676, 0.5842], ["N", 0.3358, 0.5034, 0.584], ["N", 0.5001, 0.8344, 0.5839], ["N", 0.5024, 0.3372, 0.5839], ["N", 0.6688, 0.6694, 0.5841], ["N", 0.8353, 0.0014, 0.584], ["N", 0.6683, 0.1681, 0.5842], ["N", 0.8308, 0.4989, 0.5845], ["N", 0.9979, 0.8339, 0.5846], ["N", 0.0036, 0.3345, 0.5836], ["Ga", 0.1697, 0.6697, 0.5414], ["Ga", 0.3335, 0.0005, 0.5424], ["Ga", 0.1664, 0.1661, 0.5427], ["Ga", 0.3341, 0.5006, 0.5426], ["Ga", 0.5006, 0.8337, 0.5425], ["Ga", 0.5, 0.334, 0.5425], ["Ga", 0.6666, 0.6672, 0.5427], ["Ga", 0.8336, 0.9994, 0.5426], ["Ga", 0.6667, 0.1668, 0.5426], ["Ga", 0.8302, 0.4999, 0.5417], ["Ga", 0.9995, 0.8338, 0.5429], ["Ga", 0.0006, 0.3309, 0.5413], ["N", 0.0, 0.5, 0.5286], ["N", 0.1667, 0.8333, 0.5286], ["N", 0.0, 0.0, 0.5286], ["N", 0.1667, 0.3333, 0.5286], ["N", 0.3333, 0.6667, 0.5286], ["N", 0.3333, 0.1667, 0.5286], ["N", 0.5, 0.5, 0.5286], ["N", 0.6667, 0.8333, 0.5286], ["N", 0.5, 0.0, 0.5286], ["N", 0.6667, 0.3333, 0.5286], ["N", 0.8333, 0.6667, 0.5286], ["N", 0.8333, 0.1667, 0.5286], ["Ga", 0.0, 0.5, 0.487], ["Ga", 0.1667, 0.8333, 0.487], ["Ga", 0.0, 0.0, 0.487], ["Ga", 0.1667, 0.3333, 0.487], ["Ga", 0.3333, 0.6667, 0.487], ["Ga", 0.3333, 0.1667, 0.487], ["Ga", 0.5, 0.5, 0.487], ["Ga", 0.6667, 0.8333, 0.487], ["Ga", 0.5, 0.0, 0.487], ["Ga", 0.6667, 0.3333, 0.487], ["Ga", 0.8333, 0.6667, 0.487], ["Ga", 0.8333, 0.1667, 0.487], ["N", 0.1667, 0.6667, 0.4733], ["N", 0.3333, 1.0, 0.4733], ["N", 0.1667, 0.1667, 0.4733], ["N", 0.3333, 0.5, 0.4733], ["N", 0.5, 0.8333, 0.4733], ["N", 0.5, 0.3333, 0.4733], ["N", 0.6667, 0.6667, 0.4733], ["N", 0.8333, 1.0, 0.4733], ["N", 0.6667, 0.1667, 0.4733], ["N", 0.8333, 0.5, 0.4733], ["N", 0.0, 0.8333, 0.4733], ["N", 1.0, 0.3333, 0.4733], ["Ga", 0.1667, 0.6667, 0.4316], ["Ga", 0.3333, 1.0, 0.4316], ["Ga", 0.1667, 0.1667, 0.4316], ["Ga", 0.3333, 0.5, 0.4316], ["Ga", 0.5, 0.8333, 0.4316], ["Ga", 0.5, 0.3333, 0.4316], ["Ga", 0.6667, 0.6667, 0.4316], ["Ga", 0.8333, 1.0, 0.4316], ["Ga", 0.6667, 0.1667, 0.4316], ["Ga", 0.8333, 0.5, 0.4316], ["Ga", 0.0, 0.8333, 0.4316], ["Ga", 1.0, 0.3333, 0.4316], ["N", 0.0, 0.5, 0.418], ["N", 0.1667, 0.8333, 0.418], ["N", 0.0, 0.0, 0.418], ["N", 0.1667, 0.3333, 0.418], ["N", 0.3333, 0.6667, 0.418], ["N", 0.3333, 0.1667, 0.418], ["N", 0.5, 0.5, 0.418], ["N", 0.6667, 0.8333, 0.418], ["N", 0.5, 0.0, 0.418], ["N", 0.6667, 0.3333, 0.418], ["N", 0.8333, 0.6667, 0.418], ["N", 0.8333, 0.1667, 0.418], ["Ga", 0.0, 0.5, 0.3763], ["Ga", 0.1667, 0.8333, 0.3763], ["Ga", 0.0, 0.0, 0.3763], ["Ga", 0.1667, 0.3333, 0.3763], ["Ga", 0.3333, 0.6667, 0.3763], ["Ga", 0.3333, 0.1667, 0.3763], ["Ga", 0.5, 0.5, 0.3763], ["Ga", 0.6667, 0.8333, 0.3763], ["Ga", 0.5, 0.0, 0.3763], ["Ga", 0.6667, 0.3333, 0.3763], ["Ga", 0.8333, 0.6667, 0.3763], ["Ga", 0.8333, 0.1667, 0.3763], ["N", 0.1667, 0.6667, 0.3627], ["N", 0.3333, 1.0, 0.3627], ["N", 0.1667, 0.1667, 0.3627], ["N", 0.3333, 0.5, 0.3627], ["N", 0.5, 0.8333, 0.3627], ["N", 0.5, 0.3333, 0.3627], ["N", 0.6667, 0.6667, 0.3627], ["N", 0.8333, 1.0, 0.3627], ["N", 0.6667, 0.1667, 0.3627], ["N", 0.8333, 0.5, 0.3627], ["N", 0.0, 0.8333, 0.3627], ["N", 1.0, 0.3333, 0.3627], ["H", 0.3333, 1.0, 0.341], ["H", 0.1667, 0.1667, 0.341], ["H", 0.3333, 0.5, 0.341], ["H", 0.5, 0.8333, 0.341], ["H", 0.6667, 0.6667, 0.341], ["H", 0.6667, 0.1667, 0.341], ["H", 0.8333, 0.5, 0.341], ["H", 0.0, 0.8333, 0.341], ["H", 1.0, 0.3333, 0.341], ["Ga", 0.0034, 0.4915, 0.0006], ["Ga", 0.167, 0.8262, 0.9995], ["Ga", 0.0032, 0.9969, 0.0002], ["Ga", 0.1752, 0.3332, 0.0013], ["Ga", 0.3361, 0.6635, 0.0013], ["Ga", 0.3349, 0.1642, 0.9997], ["Ga", 0.508, 0.5006, 0.9994], ["Ga", 0.671, 0.8303, 0.9994], ["Ga", 0.5012, 0.9959, 0.0011], ["Ga", 0.6684, 0.3261, 0.0011], ["Ga", 0.8375, 0.6623, 0.9983], ["Ga", 0.8351, 0.1608, 0.0011], ["N", 0.1674, 0.6617, 0.014], ["N", 0.3325, 0.9958, 0.0134], ["N", 0.1689, 0.1628, 0.0139], ["N", 0.3412, 0.499, 0.0142], ["N", 0.5046, 0.8302, 0.0139], ["N", 0.5021, 0.331, 0.0133], ["N", 0.6735, 0.6656, 0.013], ["N", 0.8362, 0.9947, 0.0138], ["N", 0.6691, 0.1615, 0.0147], ["N", 0.8364, 0.4964, 0.0131], ["N", 0.0013, 0.8291, 0.0128], ["N", 0.0038, 0.3268, 0.0143], ["Ga", 0.1667, 0.6663, 0.0554], ["Ga", 0.3329, 0.9995, 0.0551], ["Ga", 0.1669, 0.166, 0.0554], ["Ga", 0.3347, 0.5, 0.0556], ["Ga", 0.501, 0.8331, 0.0554], ["Ga", 0.5, 0.3332, 0.0551], ["Ga", 0.6678, 0.6667, 0.0549], ["Ga", 0.8336, 0.9991, 0.0554], ["Ga", 0.667, 0.1661, 0.0558], ["Ga", 0.8339, 0.5001, 0.055], ["Ga", 1.0, 0.8325, 0.0549], ["Ga", 0.0005, 0.3326, 0.0556], ["N", 0.0, 0.5, 0.0689], ["N", 0.1667, 0.8333, 0.0689], ["N", 0.0, 0.0, 0.0689], ["N", 0.1667, 0.3333, 0.0689], ["N", 0.3333, 0.6667, 0.0689], ["N", 0.3333, 0.1667, 0.0689], ["N", 0.5, 0.5, 0.0689], ["N", 0.6667, 0.8333, 0.0689], ["N", 0.5, 0.0, 0.0689], ["N", 0.6667, 0.3333, 0.0689], ["N", 0.8333, 0.6667, 0.0689], ["N", 0.8333, 0.1667, 0.0689], ["Ga", 0.0, 0.5, 0.1106], ["Ga", 0.1667, 0.8333, 0.1106], ["Ga", 0.0, 0.0, 0.1106], ["Ga", 0.1667, 0.3333, 0.1106], ["Ga", 0.3333, 0.6667, 0.1106], ["Ga", 0.3333, 0.1667, 0.1106], ["Ga", 0.5, 0.5, 0.1106], ["Ga", 0.6667, 0.8333, 0.1106], ["Ga", 0.5, 0.0, 0.1106], ["Ga", 0.6667, 0.3333, 0.1106], ["Ga", 0.8333, 0.6667, 0.1106], ["Ga", 0.8333, 0.1667, 0.1106], ["N", 0.1667, 0.6667, 0.1243], ["N", 0.3333, 1.0, 0.1243], ["N", 0.1667, 0.1667, 0.1243], ["N", 0.3333, 0.5, 0.1243], ["N", 0.5, 0.8333, 0.1243], ["N", 0.5, 0.3333, 0.1243], ["N", 0.6667, 0.6667, 0.1243], ["N", 0.8333, 1.0, 0.1243], ["N", 0.6667, 0.1667, 0.1243], ["N", 0.8333, 0.5, 0.1243], ["N", 0.0, 0.8333, 0.1243], ["N", 1.0, 0.3333, 0.1243], ["Ga", 0.1667, 0.6667, 0.1659], ["Ga", 0.3333, 1.0, 0.1659], ["Ga", 0.1667, 0.1667, 0.1659], ["Ga", 0.3333, 0.5, 0.1659], ["Ga", 0.5, 0.8333, 0.1659], ["Ga", 0.5, 0.3333, 0.1659], ["Ga", 0.6667, 0.6667, 0.1659], ["Ga", 0.8333, 1.0, 0.1659], ["Ga", 0.6667, 0.1667, 0.1659], ["Ga", 0.8333, 0.5, 0.1659], ["Ga", 0.0, 0.8333, 0.1659], ["Ga", 1.0, 0.3333, 0.1659], ["N", 0.0, 0.5, 0.1796], ["N", 0.1667, 0.8333, 0.1796], ["N", 0.0, 0.0, 0.1796], ["N", 0.1667, 0.3333, 0.1796], ["N", 0.3333, 0.6667, 0.1796], ["N", 0.3333, 0.1667, 0.1796], ["N", 0.5, 0.5, 0.1796], ["N", 0.6667, 0.8333, 0.1796], ["N", 0.5, 0.0, 0.1796], ["N", 0.6667, 0.3333, 0.1796], ["N", 0.8333, 0.6667, 0.1796], ["N", 0.8333, 0.1667, 0.1796], ["Ga", 0.0, 0.5, 0.2213], ["Ga", 0.1667, 0.8333, 0.2213], ["Ga", 0.0, 0.0, 0.2213], ["Ga", 0.1667, 0.3333, 0.2213], ["Ga", 0.3333, 0.6667, 0.2213], ["Ga", 0.3333, 0.1667, 0.2213], ["Ga", 0.5, 0.5, 0.2213], ["Ga", 0.6667, 0.8333, 0.2213], ["Ga", 0.5, 0.0, 0.2213], ["Ga", 0.6667, 0.3333, 0.2213], ["Ga", 0.8333, 0.6667, 0.2213], ["Ga", 0.8333, 0.1667, 0.2213], ["N", 0.1667, 0.6667, 0.2349], ["N", 0.3333, 1.0, 0.2349], ["N", 0.1667, 0.1667, 0.2349], ["N", 0.3333, 0.5, 0.2349], ["N", 0.5, 0.8333, 0.2349], ["N", 0.5, 0.3333, 0.2349], ["N", 0.6667, 0.6667, 0.2349], ["N", 0.8333, 1.0, 0.2349], ["N", 0.6667, 0.1667, 0.2349], ["N", 0.8333, 0.5, 0.2349], ["N", 0.0, 0.8333, 0.2349], ["N", 1.0, 0.3333, 0.2349], ["H", 0.3333, 1.0, 0.2566], ["H", 0.1667, 0.1667, 0.2566], ["H", 0.3333, 0.5, 0.2566], ["H", 0.5, 0.8333, 0.2566], ["H", 0.6667, 0.6667, 0.2566], ["H", 0.6667, 0.1667, 0.2566], ["H", 0.8333, 0.5, 0.2566], ["H", 0.0, 0.8333, 0.2566], ["H", 1.0, 0.3333, 0.2566], ["O", 0.5003, 0.819, 0.9154], ["O", 0.822, 0.9549, 0.8861], ["O", 0.8585, 0.5501, 0.7383], ["O", 0.1355, 0.2386, 0.755], ["O", 0.4974, 0.0059, 0.6367], ["O", 0.1584, 0.8315, 0.6371], ["O", 0.0421, 0.9857, 0.829], ["Mg", 0.9894, 0.828, 0.6574], ["Mg", 0.004, 0.6204, 0.9409], ["O", 0.7342, 0.8251, 0.8059], ["Mg", 0.8598, 0.1473, 0.8889], ["O", 0.3586, 0.9965, 0.9146], ["Mg", 0.8306, 0.3099, 0.9425], ["O", 0.0867, 0.9582, 0.9054], ["O", 0.0278, 0.1598, 0.6954], ["O", 0.4883, 0.6717, 0.6856], ["Mg", 0.3825, 0.5011, 0.8263], ["Nd", 0.4824, 0.5002, 0.72], ["Nd", 0.9607, 0.0486, 0.7876], ["Mg", 0.7258, 0.6028, 0.8475], ["Mg", 0.4741, 0.4218, 0.8802], ["Mg", 0.1688, 0.4434, 0.7607], ["Mg", 0.7423, 0.169, 0.8253], ["Mg", 0.7827, 0.49, 0.6611], ["O", 0.2895, 0.0241, 0.8578], ["Nd", 0.8902, 0.7738, 0.7242], ["Nd", 0.8522, 0.8365, 0.928], ["Mg", 0.7327, 0.1589, 0.7709], ["O", 0.6084, 0.3985, 0.8526], ["O", 0.6427, 0.1962, 0.7368], ["O", 0.8286, 0.6569, 0.6383], ["Nd", 0.5413, 0.7947, 0.7695], ["O", 0.8967, 0.1968, 0.8003], ["O", 0.3282, 0.6703, 0.6374], ["Mg", 0.0191, 0.1827, 0.9472], ["Mg", 0.5106, 0.8519, 0.6597], ["Mg", 0.2298, 0.6346, 0.827], ["Mg", 0.9782, 0.9465, 0.8688], ["Mg", 0.0019, 0.5389, 0.711], ["O", 0.8482, 0.1772, 0.6363], ["O", 0.6664, 0.8404, 0.6372], ["O", 0.1577, 0.8137, 0.9596], ["Mg", 0.2396, 0.152, 0.835], ["Mg", 0.829, 0.9872, 0.6618], ["O", 0.5287, 0.5135, 0.9593], ["Mg", 0.3199, 0.1282, 0.8923], ["Mg", 0.1804, 0.4938, 0.9408], ["O", 0.6939, 0.1421, 0.9126], ["Mg", 0.1963, 0.7047, 0.6612], ["O", 0.6654, 0.3083, 0.962], ["O", 0.9063, 0.7412, 0.8652], ["O", 0.1823, 0.3423, 0.6371], ["O", 0.0287, 0.7192, 0.6912], ["Mg", 0.1821, 0.9889, 0.9432], ["Mg", 0.6612, 0.6835, 0.6592], ["Mg", 0.1859, 0.3595, 0.8858], ["O", 0.2254, 0.498, 0.8555], ["O", 0.3486, 0.5894, 0.7446], ["O", 0.0054, 0.4682, 0.9615], ["O", 0.4618, 0.8931, 0.7372], ["Mg", 0.1998, 0.8857, 0.7046], ["O", 0.9932, 0.3928, 0.7405], ["O", 0.712, 0.2986, 0.7997], ["Nd", 0.9129, 0.4886, 0.7821], ["Mg", 0.319, 0.2928, 0.7796], ["O", 0.4231, 0.7012, 0.8139], ["Mg", 0.9866, 0.783, 0.8249], ["O", 0.677, 0.8306, 0.9589], ["O", 0.3771, 0.1594, 0.8017], ["Nd", 0.1525, 0.7953, 0.8799], ["Mg", 0.6758, 0.1585, 0.6526], ["O", 0.1919, 0.3367, 0.9619], ["Mg", 0.5035, 0.9733, 0.8915], ["O", 0.509, 0.5136, 0.6376], ["O", 0.5485, 0.6062, 0.8589], ["Mg", 0.4854, 0.3461, 0.6582], ["Mg", 0.3404, 0.6502, 0.8895], ["Mg", 0.6522, 0.9887, 0.9427], ["O", 0.3339, 0.6597, 0.9624], ["O", 0.3335, 0.1663, 0.9596], ["O", 0.8293, 0.8216, 0.6828], ["O", 0.8355, 0.1478, 0.9615], ["O", 0.3444, 0.4964, 0.9132], ["O", 0.1701, 0.5577, 0.6892], ["Mg", 0.9695, 0.2041, 0.7317], ["Mg", 0.0601, 0.3392, 0.8262], ["O", 0.5004, 0.4659, 0.7971], ["Mg", 0.6449, 0.0305, 0.719], ["O", 0.0249, 0.2728, 0.9116], ["O", 0.503, 0.3198, 0.9132], ["O", 0.6025, 0.0684, 0.8557], ["O", 0.3714, 0.808, 0.8646], ["Mg", 0.3286, 0.0012, 0.6545], ["O", 0.6353, 0.4595, 0.6894], ["O", 0.6556, 0.3229, 0.6385], ["Nd", 0.3943, 0.962, 0.8247], ["O", 0.0128, 0.0046, 0.9596], ["O", 0.1792, 0.6538, 0.9145], ["O", 0.3404, 0.8566, 0.6842], ["O", 0.8534, 0.3944, 0.6853], ["O", 0.004, 0.0057, 0.6389], ["O", 0.8232, 0.6175, 0.8093], ["Mg", 0.7198, 0.3757, 0.7163], ["O", 0.1152, 0.495, 0.7981], ["O", 0.7956, 0.0463, 0.7478], ["O", 0.4959, 0.9912, 0.9621], ["O", 0.2091, 0.293, 0.8141], ["O", 0.3264, 0.3448, 0.6845], ["O", 0.3454, 0.1754, 0.6365], ["O", 0.8427, 0.6544, 0.9577], ["O", 0.3901, 0.2663, 0.7415], ["Mg", 0.3645, 0.3533, 0.9415], ["Nd", 0.018, 0.3302, 0.6701], ["Mg", 0.2126, 0.1769, 0.715], ["Mg", 0.683, 0.6357, 0.788], ["Mg", 0.3341, 0.821, 0.941], ["Mg", 0.3483, 0.5173, 0.658], ["O", 0.159, 0.9428, 0.7415], ["O", 0.2826, 0.2628, 0.8728], ["Mg", 0.5626, 0.3359, 0.812], ["Mg", 0.4911, 0.6662, 0.9418], ["Nd", 0.6166, 0.8336, 0.8456], ["Nd", 0.4048, 0.0752, 0.7533], ["Mg", 0.182, 0.1663, 0.6578], ["Nd", 0.7331, 0.328, 0.8792], ["O", 0.6822, 0.0258, 0.6803], ["O", 0.6751, 0.6882, 0.7491], ["O", 0.8928, 0.2722, 0.8556], ["O", 0.1468, 0.7551, 0.828], ["Mg", 0.3558, 0.7101, 0.7099], ["O", 0.8352, 0.4729, 0.9168], ["Mg", 0.6758, 0.4667, 0.9414], ["O", 0.5918, 0.009, 0.7967], ["O", 0.2196, 0.0449, 0.6846], ["Mg", 0.497, 0.1548, 0.9417]]}, "structure_after_r2scan": {"lattice_angstrom": [[9.567, 5.524, 0.0], [-9.567, 5.524, 0.0], [0.0, 0.0, 46.952]], "sites_fractional": [["Ga", 0.9986, 0.5011, 0.5891], ["Ga", 0.1623, 0.8362, 0.5979], ["Ga", 0.9979, 0.003, 0.5996], ["Ga", 0.17, 0.3369, 0.5982], ["Ga", 0.3337, 0.6695, 0.5987], ["Ga", 0.3334, 0.1703, 0.5978], ["Ga", 0.5005, 0.5049, 0.5985], ["Ga", 0.6655, 0.8368, 0.5989], ["Ga", 0.4969, 0.001, 0.5977], ["Ga", 0.6596, 0.3304, 0.5991], ["Ga", 0.8299, 0.6681, 0.599], ["Ga", 0.8333, 0.168, 0.5975], ["N", 0.1661, 0.6701, 0.5838], ["N", 0.3303, 0.0013, 0.5839], ["N", 0.1649, 0.1682, 0.5844], ["N", 0.3337, 0.5037, 0.5841], ["N", 0.4986, 0.8353, 0.5841], ["N", 0.4997, 0.3375, 0.584], ["N", 0.6667, 0.6702, 0.5843], ["N", 0.833, 0.0022, 0.5842], ["N", 0.6659, 0.1687, 0.5842], ["N", 0.829, 0.4992, 0.5846], ["N", 0.9957, 0.8346, 0.5845], ["N", 0.0017, 0.335, 0.5835], ["Ga", 0.1695, 0.6697, 0.5417], ["Ga", 0.3334, 0.0007, 0.5426], ["Ga", 0.1662, 0.1662, 0.5429], ["Ga", 0.3339, 0.5006, 0.5428], ["Ga", 0.5006, 0.8339, 0.5428], ["Ga", 0.4996, 0.334, 0.5427], ["Ga", 0.6663, 0.6674, 0.5429], ["Ga", 0.8334, 0.9994, 0.5429], ["Ga", 0.6663, 0.1668, 0.5428], ["Ga", 0.8299, 0.4999, 0.5419], ["Ga", 0.9992, 0.834, 0.543], ["Ga", 0.0005, 0.3311, 0.5415], ["N", 0.0, 0.5, 0.5286], ["N", 0.1667, 0.8333, 0.5286], ["N", 0.0, 0.0, 0.5286], ["N", 0.1667, 0.3333, 0.5286], ["N", 0.3333, 0.6667, 0.5286], ["N", 0.3333, 0.1667, 0.5286], ["N", 0.5, 0.5, 0.5286], ["N", 0.6667, 0.8333, 0.5286], ["N", 0.5, 0.0, 0.5286], ["N", 0.6667, 0.3333, 0.5286], ["N", 0.8333, 0.6667, 0.5286], ["N", 0.8333, 0.1667, 0.5286], ["Ga", 0.0, 0.5, 0.487], ["Ga", 0.1667, 0.8333, 0.487], ["Ga", 0.0, 0.0, 0.487], ["Ga", 0.1667, 0.3333, 0.487], ["Ga", 0.3333, 0.6667, 0.487], ["Ga", 0.3333, 0.1667, 0.487], ["Ga", 0.5, 0.5, 0.487], ["Ga", 0.6667, 0.8333, 0.487], ["Ga", 0.5, 0.0, 0.487], ["Ga", 0.6667, 0.3333, 0.487], ["Ga", 0.8333, 0.6667, 0.487], ["Ga", 0.8333, 0.1667, 0.487], ["N", 0.1667, 0.6667, 0.4733], ["N", 0.3333, 1.0, 0.4733], ["N", 0.1667, 0.1667, 0.4733], ["N", 0.3333, 0.5, 0.4733], ["N", 0.5, 0.8333, 0.4733], ["N", 0.5, 0.3333, 0.4733], ["N", 0.6667, 0.6667, 0.4733], ["N", 0.8333, 1.0, 0.4733], ["N", 0.6667, 0.1667, 0.4733], ["N", 0.8333, 0.5, 0.4733], ["N", 0.0, 0.8333, 0.4733], ["N", 1.0, 0.3333, 0.4733], ["Ga", 0.1667, 0.6667, 0.4316], ["Ga", 0.3333, 1.0, 0.4316], ["Ga", 0.1667, 0.1667, 0.4316], ["Ga", 0.3333, 0.5, 0.4316], ["Ga", 0.5, 0.8333, 0.4316], ["Ga", 0.5, 0.3333, 0.4316], ["Ga", 0.6667, 0.6667, 0.4316], ["Ga", 0.8333, 1.0, 0.4316], ["Ga", 0.6667, 0.1667, 0.4316], ["Ga", 0.8333, 0.5, 0.4316], ["Ga", 0.0, 0.8333, 0.4316], ["Ga", 1.0, 0.3333, 0.4316], ["N", 0.0, 0.5, 0.418], ["N", 0.1667, 0.8333, 0.418], ["N", 0.0, 0.0, 0.418], ["N", 0.1667, 0.3333, 0.418], ["N", 0.3333, 0.6667, 0.418], ["N", 0.3333, 0.1667, 0.418], ["N", 0.5, 0.5, 0.418], ["N", 0.6667, 0.8333, 0.418], ["N", 0.5, 0.0, 0.418], ["N", 0.6667, 0.3333, 0.418], ["N", 0.8333, 0.6667, 0.418], ["N", 0.8333, 0.1667, 0.418], ["Ga", 0.0, 0.5, 0.3763], ["Ga", 0.1667, 0.8333, 0.3763], ["Ga", 0.0, 0.0, 0.3763], ["Ga", 0.1667, 0.3333, 0.3763], ["Ga", 0.3333, 0.6667, 0.3763], ["Ga", 0.3333, 0.1667, 0.3763], ["Ga", 0.5, 0.5, 0.3763], ["Ga", 0.6667, 0.8333, 0.3763], ["Ga", 0.5, 0.0, 0.3763], ["Ga", 0.6667, 0.3333, 0.3763], ["Ga", 0.8333, 0.6667, 0.3763], ["Ga", 0.8333, 0.1667, 0.3763], ["N", 0.1667, 0.6667, 0.3627], ["N", 0.3333, 1.0, 0.3627], ["N", 0.1667, 0.1667, 0.3627], ["N", 0.3333, 0.5, 0.3627], ["N", 0.5, 0.8333, 0.3627], ["N", 0.5, 0.3333, 0.3627], ["N", 0.6667, 0.6667, 0.3627], ["N", 0.8333, 1.0, 0.3627], ["N", 0.6667, 0.1667, 0.3627], ["N", 0.8333, 0.5, 0.3627], ["N", 0.0, 0.8333, 0.3627], ["N", 1.0, 0.3333, 0.3627], ["H", 0.3333, 1.0, 0.341], ["H", 0.1667, 0.1667, 0.341], ["H", 0.3333, 0.5, 0.341], ["H", 0.5, 0.8333, 0.341], ["H", 0.6667, 0.6667, 0.341], ["H", 0.6667, 0.1667, 0.341], ["H", 0.8333, 0.5, 0.341], ["H", 0.0, 0.8333, 0.341], ["H", 1.0, 0.3333, 0.341], ["Ga", 0.001, 0.4941, 0.0002], ["Ga", 0.1647, 0.8285, 0.9994], ["Ga", 0.0007, 0.9992, 0.0], ["Ga", 0.1724, 0.3352, 0.001], ["Ga", 0.3333, 0.6655, 0.001], ["Ga", 0.3324, 0.1663, 0.9993], ["Ga", 0.5053, 0.5027, 0.9991], ["Ga", 0.6686, 0.8325, 0.9991], ["Ga", 0.4983, 0.9979, 0.0009], ["Ga", 0.6654, 0.3283, 0.0008], ["Ga", 0.835, 0.6653, 0.9977], ["Ga", 0.8321, 0.1627, 0.0007], ["N", 0.165, 0.6637, 0.0139], ["N", 0.3303, 0.9983, 0.0133], ["N", 0.1668, 0.165, 0.0137], ["N", 0.3388, 0.501, 0.014], ["N", 0.5025, 0.8323, 0.0137], ["N", 0.4995, 0.333, 0.0131], ["N", 0.6712, 0.6676, 0.0128], ["N", 0.8339, 0.9969, 0.0136], ["N", 0.6668, 0.1636, 0.0145], ["N", 0.8342, 0.499, 0.0127], ["N", 0.999, 0.8313, 0.0127], ["N", 0.0013, 0.329, 0.014], ["Ga", 0.1664, 0.6665, 0.0553], ["Ga", 0.3326, 0.9999, 0.055], ["Ga", 0.1668, 0.1663, 0.0552], ["Ga", 0.3345, 0.5002, 0.0554], ["Ga", 0.5009, 0.8334, 0.0552], ["Ga", 0.4995, 0.3334, 0.0549], ["Ga", 0.6676, 0.667, 0.0547], ["Ga", 0.8333, 0.9994, 0.0552], ["Ga", 0.6667, 0.1663, 0.0556], ["Ga", 0.8337, 0.5006, 0.0548], ["Ga", 0.9996, 0.8327, 0.0547], ["Ga", 0.0002, 0.3328, 0.0554], ["N", 0.0, 0.5, 0.0689], ["N", 0.1667, 0.8333, 0.0689], ["N", 0.0, 0.0, 0.0689], ["N", 0.1667, 0.3333, 0.0689], ["N", 0.3333, 0.6667, 0.0689], ["N", 0.3333, 0.1667, 0.0689], ["N", 0.5, 0.5, 0.0689], ["N", 0.6667, 0.8333, 0.0689], ["N", 0.5, 0.0, 0.0689], ["N", 0.6667, 0.3333, 0.0689], ["N", 0.8333, 0.6667, 0.0689], ["N", 0.8333, 0.1667, 0.0689], ["Ga", 0.0, 0.5, 0.1106], ["Ga", 0.1667, 0.8333, 0.1106], ["Ga", 0.0, 0.0, 0.1106], ["Ga", 0.1667, 0.3333, 0.1106], ["Ga", 0.3333, 0.6667, 0.1106], ["Ga", 0.3333, 0.1667, 0.1106], ["Ga", 0.5, 0.5, 0.1106], ["Ga", 0.6667, 0.8333, 0.1106], ["Ga", 0.5, 0.0, 0.1106], ["Ga", 0.6667, 0.3333, 0.1106], ["Ga", 0.8333, 0.6667, 0.1106], ["Ga", 0.8333, 0.1667, 0.1106], ["N", 0.1667, 0.6667, 0.1243], ["N", 0.3333, 1.0, 0.1243], ["N", 0.1667, 0.1667, 0.1243], ["N", 0.3333, 0.5, 0.1243], ["N", 0.5, 0.8333, 0.1243], ["N", 0.5, 0.3333, 0.1243], ["N", 0.6667, 0.6667, 0.1243], ["N", 0.8333, 1.0, 0.1243], ["N", 0.6667, 0.1667, 0.1243], ["N", 0.8333, 0.5, 0.1243], ["N", 0.0, 0.8333, 0.1243], ["N", 1.0, 0.3333, 0.1243], ["Ga", 0.1667, 0.6667, 0.1659], ["Ga", 0.3333, 1.0, 0.1659], ["Ga", 0.1667, 0.1667, 0.1659], ["Ga", 0.3333, 0.5, 0.1659], ["Ga", 0.5, 0.8333, 0.1659], ["Ga", 0.5, 0.3333, 0.1659], ["Ga", 0.6667, 0.6667, 0.1659], ["Ga", 0.8333, 1.0, 0.1659], ["Ga", 0.6667, 0.1667, 0.1659], ["Ga", 0.8333, 0.5, 0.1659], ["Ga", 0.0, 0.8333, 0.1659], ["Ga", 1.0, 0.3333, 0.1659], ["N", 0.0, 0.5, 0.1796], ["N", 0.1667, 0.8333, 0.1796], ["N", 0.0, 0.0, 0.1796], ["N", 0.1667, 0.3333, 0.1796], ["N", 0.3333, 0.6667, 0.1796], ["N", 0.3333, 0.1667, 0.1796], ["N", 0.5, 0.5, 0.1796], ["N", 0.6667, 0.8333, 0.1796], ["N", 0.5, 0.0, 0.1796], ["N", 0.6667, 0.3333, 0.1796], ["N", 0.8333, 0.6667, 0.1796], ["N", 0.8333, 0.1667, 0.1796], ["Ga", 0.0, 0.5, 0.2213], ["Ga", 0.1667, 0.8333, 0.2213], ["Ga", 0.0, 0.0, 0.2213], ["Ga", 0.1667, 0.3333, 0.2213], ["Ga", 0.3333, 0.6667, 0.2213], ["Ga", 0.3333, 0.1667, 0.2213], ["Ga", 0.5, 0.5, 0.2213], ["Ga", 0.6667, 0.8333, 0.2213], ["Ga", 0.5, 0.0, 0.2213], ["Ga", 0.6667, 0.3333, 0.2213], ["Ga", 0.8333, 0.6667, 0.2213], ["Ga", 0.8333, 0.1667, 0.2213], ["N", 0.1667, 0.6667, 0.2349], ["N", 0.3333, 1.0, 0.2349], ["N", 0.1667, 0.1667, 0.2349], ["N", 0.3333, 0.5, 0.2349], ["N", 0.5, 0.8333, 0.2349], ["N", 0.5, 0.3333, 0.2349], ["N", 0.6667, 0.6667, 0.2349], ["N", 0.8333, 1.0, 0.2349], ["N", 0.6667, 0.1667, 0.2349], ["N", 0.8333, 0.5, 0.2349], ["N", 0.0, 0.8333, 0.2349], ["N", 1.0, 0.3333, 0.2349], ["H", 0.3333, 1.0, 0.2566], ["H", 0.1667, 0.1667, 0.2566], ["H", 0.3333, 0.5, 0.2566], ["H", 0.5, 0.8333, 0.2566], ["H", 0.6667, 0.6667, 0.2566], ["H", 0.6667, 0.1667, 0.2566], ["H", 0.8333, 0.5, 0.2566], ["H", 0.0, 0.8333, 0.2566], ["H", 1.0, 0.3333, 0.2566], ["O", 0.492, 0.8237, 0.9156], ["O", 0.8116, 0.9558, 0.8862], ["O", 0.8479, 0.5472, 0.7374], ["O", 0.1192, 0.2287, 0.7548], ["O", 0.4937, 0.0085, 0.6367], ["O", 0.1532, 0.8321, 0.637], ["O", 0.032, 0.9936, 0.8283], ["Mg", 0.9834, 0.8273, 0.6578], ["Mg", 0.9983, 0.6252, 0.9396], ["O", 0.7215, 0.8322, 0.8048], ["Mg", 0.8503, 0.1503, 0.8884], ["O", 0.3504, 0.0016, 0.9141], ["Mg", 0.8238, 0.3145, 0.9423], ["O", 0.0737, 0.9529, 0.9053], ["O", 0.0153, 0.1605, 0.6943], ["O", 0.4816, 0.6682, 0.6861], ["Mg", 0.3754, 0.5041, 0.8252], ["Nd", 0.4773, 0.5017, 0.7202], ["Nd", 0.9426, 0.0466, 0.7871], ["Mg", 0.7264, 0.6084, 0.8457], ["Mg", 0.473, 0.4307, 0.8789], ["Mg", 0.1573, 0.4398, 0.7615], ["Mg", 0.7364, 0.181, 0.8258], ["Mg", 0.7752, 0.49, 0.6612], ["O", 0.2815, 0.0341, 0.8579], ["Nd", 0.8868, 0.7685, 0.7242], ["Nd", 0.8496, 0.845, 0.9287], ["Mg", 0.72, 0.1603, 0.7706], ["O", 0.6076, 0.4035, 0.8517], ["O", 0.6263, 0.1918, 0.736], ["O", 0.8247, 0.6566, 0.6382], ["Nd", 0.5288, 0.7942, 0.7691], ["O", 0.8841, 0.1925, 0.8022], ["O", 0.3238, 0.6715, 0.6374], ["Mg", 0.0134, 0.187, 0.9469], ["Mg", 0.5044, 0.853, 0.6598], ["Mg", 0.2221, 0.6396, 0.8265], ["Mg", 0.9665, 0.9462, 0.8684], ["Mg", 0.9932, 0.5349, 0.7107], ["O", 0.8446, 0.1852, 0.6362], ["O", 0.6625, 0.8414, 0.6377], ["O", 0.1533, 0.8178, 0.9597], ["Mg", 0.2304, 0.1583, 0.8345], ["Mg", 0.8256, 0.9871, 0.6636], ["O", 0.5225, 0.5161, 0.9589], ["Mg", 0.3223, 0.1422, 0.8917], ["Mg", 0.1755, 0.5, 0.9406], ["O", 0.6827, 0.1464, 0.9125], ["Mg", 0.1888, 0.7034, 0.6611], ["O", 0.6593, 0.3129, 0.9618], ["O", 0.9085, 0.7449, 0.8636], ["O", 0.1749, 0.3436, 0.6372], ["O", 0.0239, 0.7173, 0.6911], ["Mg", 0.1782, 0.9914, 0.9423], ["Mg", 0.6548, 0.6837, 0.6601], ["Mg", 0.1808, 0.3662, 0.8855], ["O", 0.2194, 0.5047, 0.8552], ["O", 0.3408, 0.583, 0.7452], ["O", 0.0001, 0.4734, 0.9609], ["O", 0.447, 0.8866, 0.7363], ["Mg", 0.1957, 0.8833, 0.7055], ["O", 0.9811, 0.3902, 0.7412], ["O", 0.7095, 0.3062, 0.7986], ["Nd", 0.904, 0.4939, 0.781], ["Mg", 0.3113, 0.2931, 0.7791], ["O", 0.4149, 0.7043, 0.813], ["Mg", 0.9897, 0.7945, 0.8234], ["O", 0.6718, 0.8346, 0.9586], ["O", 0.3708, 0.1602, 0.8012], ["Nd", 0.1513, 0.8096, 0.879], ["Mg", 0.6718, 0.1614, 0.6534], ["O", 0.1862, 0.3409, 0.9616], ["Mg", 0.4973, 0.976, 0.8911], ["O", 0.5029, 0.5139, 0.6377], ["O", 0.5499, 0.6146, 0.8584], ["Mg", 0.4777, 0.3464, 0.6586], ["Mg", 0.3296, 0.6559, 0.8894], ["Mg", 0.6445, 0.9908, 0.9421], ["O", 0.3282, 0.6635, 0.9622], ["O", 0.3287, 0.1704, 0.9591], ["O", 0.8259, 0.8204, 0.6832], ["O", 0.8295, 0.152, 0.9611], ["O", 0.3361, 0.5027, 0.9133], ["O", 0.1613, 0.553, 0.6884], ["Mg", 0.9565, 0.2015, 0.7312], ["Mg", 0.0522, 0.3441, 0.8259], ["O", 0.4983, 0.4709, 0.7969], ["Mg", 0.6303, 0.0259, 0.7191], ["O", 0.0184, 0.2719, 0.9108], ["O", 0.4985, 0.3243, 0.9122], ["O", 0.5962, 0.0687, 0.8548], ["O", 0.3669, 0.8139, 0.8642], ["Mg", 0.3227, 0.0008, 0.6549], ["O", 0.6288, 0.4623, 0.6896], ["O", 0.6485, 0.3238, 0.6385], ["Nd", 0.3867, 0.9678, 0.8254], ["O", 0.0082, 0.0091, 0.9594], ["O", 0.1716, 0.6622, 0.9138], ["O", 0.3343, 0.8549, 0.6836], ["O", 0.8445, 0.3902, 0.6847], ["O", 0.9988, 0.0056, 0.639], ["O", 0.8263, 0.6313, 0.8069], ["Mg", 0.7093, 0.3719, 0.7158], ["O", 0.1014, 0.4987, 0.7981], ["O", 0.7832, 0.0459, 0.7482], ["O", 0.4902, 0.9952, 0.962], ["O", 0.2081, 0.3053, 0.8133], ["O", 0.32, 0.3457, 0.6848], ["O", 0.3378, 0.1748, 0.6368], ["O", 0.8375, 0.6604, 0.9568], ["O", 0.3824, 0.267, 0.7415], ["Mg", 0.3581, 0.3581, 0.941], ["Nd", 0.011, 0.3299, 0.6695], ["Mg", 0.2091, 0.1836, 0.715], ["Mg", 0.6778, 0.6426, 0.7869], ["Mg", 0.3276, 0.8249, 0.9406], ["Mg", 0.3411, 0.5167, 0.6586], ["O", 0.1465, 0.9249, 0.7431], ["O", 0.2805, 0.2737, 0.8721], ["Mg", 0.5563, 0.338, 0.811], ["Mg", 0.4849, 0.6705, 0.9413], ["Nd", 0.6033, 0.8343, 0.8444], ["Nd", 0.3965, 0.0737, 0.7545], ["Mg", 0.1745, 0.1661, 0.6583], ["Nd", 0.723, 0.3306, 0.88], ["O", 0.6756, 0.0255, 0.6805], ["O", 0.6676, 0.693, 0.748], ["O", 0.8818, 0.2847, 0.8565], ["O", 0.1513, 0.7707, 0.8276], ["Mg", 0.3479, 0.7064, 0.7101], ["O", 0.8277, 0.4748, 0.9167], ["Mg", 0.6708, 0.4718, 0.941], ["O", 0.5628, 0.0101, 0.793], ["O", 0.2127, 0.0444, 0.6859], ["Mg", 0.4924, 0.1583, 0.9412]]}, "definitions": "The barrier for holes is the channel's valence edge less the insulator's, and that for electrons is the insulator's conduction edge less the channel's. By our own rule, the glass's valence edge passes over one filled level for every 20 anions, which in oxides usually puts it 0.2 to 0.7 eV under the highest, and with nitrogen can put it further. Its conduction edge passes over up to as many empty levels that are spread over fewer than ten atoms.", "run_times": ["r²SCAN and HSE06 on the channel's crystal in our DFT code (4 atoms): 11 s on 16 vCPUs (Intel Xeon).", "melt, quench and vibrations of the glass with PET-MAD, 6 runs (126 atoms): 2,586 to 3,061 s each on 4 vCPUs (AMD EPYC).", "r²SCAN relaxation of the glass in our DFT code, 6 runs (126 atoms): 118 to 537 s each on 16 vCPUs (AMD EPYC, Intel Xeon).", "levels of the glass in our DFT code, once with HSE06 and twice with dielectric-dependent PBE0, 6 runs (126 atoms): 333 to 636 s each on 16 vCPUs (AMD EPYC, Intel Xeon).", "melt and quench of the insulator on the channel with PET-MAD, 10 runs (303 atoms): 688 to 2,067 s each on 16 vCPUs (AMD EPYC, Intel Xeon).", "r²SCAN relaxation of the stack in our DFT code, 10 runs (393 atoms): 474 to 1,076 s each on 16 vCPUs (AMD EPYC, Intel Xeon)."]}